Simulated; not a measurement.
{"formula": "BaCaPBr", "space_group": "R3m", "property": "Bader charges", "method": {"name": "r²SCAN+rVV10, with Bader's analysis of the density", "program": "our DFT code", "known_error": "In our tests on over 100 crystals, our DFT code's and VASP's mean charges of an element differed by 0.01 e in the median, and by about 0.3 e at most, in perchlorates, where our DFT code's match a calculation with all the electrons."}, "notes": ["A Bader charge is not an oxidation state: in a salt it's usually smaller, and in an alloy it also counts how the atoms share the space.", "Our own script averages the atoms' charges, and gives any maximum of the density on a bond between two like atoms of a non-metal or metalloid to those atoms.", "The remaining notes are on the crystal's structure and ground state.", "The gap in r²SCAN+rVV10 is typically 20 to 30% too narrow, by our tests."], "values": {"mean_charges_e": {"Ba": 1.34, "Ca": 1.48, "P": -1.96, "Br": -0.87}, "mean_basin_volumes_Å3": {"Ba": 28.8, "Ca": 15.2, "P": 40.6, "Br": 41.6}}, "structure": {"cell": {"a": 4.43, "c": 22.268}, "sites": [["Ba", "3a", 0, 0, 0], ["Ca", "3a", 0, 0, 0.4731], ["P", "3a", 0, 0, 0.7461], ["Br", "3a", 0, 0, 0.229]], "relaxed_in": "r²SCAN+rVV10", "starting_structure": "a calculated one from the Alexandria database"}, "ground_state": {"method": "r²SCAN+rVV10", "program": "our DFT code", "energy_above_hull_meV_per_atom": 31, "magnetic_order": "none"}, "run_times": {"this_property": ["Our DFT code, r²SCAN+rVV10 single point with Bader charges (4 atoms, 338 k-points): 15 s on 4 vCPUs (Intel Xeon)."]}}